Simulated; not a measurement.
{"formula": "C4H16CoN11O3", "space_group": "C2/c", "property": "effective masses", "method": {"name": "r²SCAN+rVV10 without spin–orbit coupling or phonons, as the bare bands' conductivity masses, averaged over each edge's carriers at 300 K", "program": "The DFT code and BoltzTraP2 26.3.1"}, "notes": ["A carrier's mass is the harmonic mean over directions.", "The distance to the next band is the least at one k-point, among the states within 0.1 eV of the edge.", "A density-of-states mass gives the effective density of states at 300 K, and can lie under the conductivity mass where a band isn't parabolic.", "Values are capped at 50 mₑ. A heavier mass is only rough, and the interpolation's noise can make it far too light.", "Coordinates of k are in the reciprocal axes of the conventional cell.", "The remaining notes are on the crystal's structure and ground state.", "r²SCAN makes azides too stable beside N₂. So an azide can seem stable though the real one would release energy by giving off N₂.", "In a crystal of molecules, the gap in r²SCAN+rVV10 was typically 35 to 45% narrower than by G₀W₀ in our tests."], "caution": "Some of these results are doubtful; see the notes after them.", "structure": {"cell": {"a": 13.459, "b": 9.372, "c": 9.232, "beta": 100.02}, "sites": [["Co", "4e", 0, 0.1986, 0.25], ["C", "8f", 0.1614, 0.1319, 0.1043], ["C", "8f", 0.1847, 0.2778, 0.1714], ["O", "4e", 0, 0.8018, 0.25], ["O", "8f", 0.0538, 0.3986, 0.8528], ["N", "4e", 0, 0.669, 0.25], ["N", "8f", 0.078, 0.1877, 0.4485], ["N", "8f", 0.0869, 0.3428, 0.1857], ["N", "8f", 0.0944, 0.0587, 0.1919], ["N", "8f", 0.1262, 0.2889, 0.4994], ["N", "8f", 0.1742, 0.3832, 0.5533], ["H", "8f", 0.0543, 0.3792, 0.0842], ["H", "8f", 0.0619, 0.0283, 0.6361], ["H", "8f", 0.0954, 0.4307, 0.2527], ["H", "8f", 0.1193, 0.1434, -0.0075], ["H", "8f", 0.1358, 0.0222, 0.2876], ["H", "8f", 0.2241, 0.3445, 0.1029], ["H", "8f", 0.2299, 0.07, 0.1018], ["H", "8f", 0.2304, 0.2685, 0.2806]], "relaxed_in": "r²SCAN+rVV10", "starting_structure": "a measured one from the Crystallography Open Database"}, "values": {"electron_mass_mₑ": 21, "electron_masses_by_direction_mₑ": {"at 8° from [101]": 11, "at 14° from [10−1]": 41, "along b": 47}, "electron_density_of_states_mass_mₑ": 16, "effective_density_of_conduction_states_at_300_K_per_cm3": 1.5e+21, "conduction_bottom_at": "zone-boundary point k = (1, 0, 0)", "distance_to_the_next_conduction_band_eV": 0.0, "hole_mass_mₑ": 7.6, "hole_masses_by_direction_mₑ": {"along [101]": 2.6, "at 21° from [10−1]": "over 50", "along b": "over 50"}, "hole_density_of_states_mass_mₑ": 14, "effective_density_of_valence_states_at_300_K_per_cm3": 1.4e+21, "valence_top_at": "zone-boundary point k = (0.5, 0.5, −0.5)", "distance_to_the_next_valence_band_eV": 0.0}, "ground_state": {"method": "r²SCAN+rVV10", "program": "dft", "energy_above_hull_meV_per_atom": 275, "magnetic_order": "none"}, "notes_on_the_results": {"notes": ["Holes, whose edge lies at the zone-boundary point k = (0.5, 0.5, −0.5): 2.59 mₑ along [101], 97 at 21° from [10−1] and over 850 along b, with a harmonic mean of 7.55. Their density-of-states mass, with all bands and valleys, is 14.3 mₑ. At the edge's own wavevector, the next band lies 0.19 eV lower. Among the states within 0.1 eV of the edge, that vertical distance falls to zero.", "HSE06 puts the valence top near k = (0.46, 0, −0.48), so the holes' masses may differ from these."], "on_the_method": {"known_error": "We have no test on crystals of molecules or on bands as narrow as its electrons' and holes', whose masses depend strongly on the functional, and whose real carriers often hop as small polarons."}}, "run_times": {"this_property": ["r²SCAN+rVV10 single point with band energies, 7 runs (70 atoms, 18 k-points): from 13 s (bands at 38 k-points) to 74 s (bands at 320 k-points) on 16 vCPUs, summing to 4.2 min.", "BoltzTraP2, band interpolation and Boltzmann transport (70 atoms, 6 bands, 520 irreducible k-points): 17 s on 4 vCPUs (AMD EPYC).", "Together these used 69 vCPU-minutes."]}}